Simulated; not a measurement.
{"formula": "Li2HgS2", "space_group": "C2/m", "property": "effective masses", "method": {"name": "r²SCAN without spin–orbit coupling or phonons, as the bare bands' conductivity masses, averaged over each edge's carriers at 300 K", "program": "The DFT code and BoltzTraP2 26.3.1", "known_error": "In our tests against HSE06 with spin–orbit coupling, r²SCAN's mean masses were 8% off for the electrons of 12 semiconductors and 13% off for the holes of nine, which were mostly too light."}, "notes": ["A carrier's mass is the harmonic mean over directions.", "The distance to the next band is the least at one k-point, among the states within 0.1 eV of the edge.", "Coordinates of k are in the reciprocal axes of the conventional cell.", "The remaining notes are on the crystal's structure and ground state.", "The gap in r²SCAN is typically 20 to 30% too narrow, by our tests."], "caution": "The crystal's structure or ground state is in some doubt; see the notes after the results.", "structure": {"cell": {"a": 13.835, "b": 4.331, "c": 9.503, "beta": 127.26}, "sites": [["Li", "4i", 0.0477, 0, 0.1895], ["Li", "4i", 0.3364, 0, 0.0436], ["Hg", "4i", 0.3244, 0, 0.3909], ["S", "4i", 0.1768, 0, 0.0836], ["S", "4i", 0.451, 0, 0.6959]], "relaxed_in": "r²SCAN", "starting_structure": "a calculated one from the Alexandria database"}, "values": {"electron_mass_mₑ": 0.49, "electron_masses_by_direction_mₑ": {"at 8° from the normal to the ab plane": 0.22, "along b": 1.0, "at 8° from a": 1.4}, "electron_density_of_states_mass_mₑ": 0.65, "effective_density_of_conduction_states_at_300_K_per_cm3": 1.3e+19, "conduction_bottom_at": "Γ", "distance_to_the_next_conduction_band_eV": 0.27, "hole_mass_mₑ": 1.3, "hole_masses_by_direction_mₑ": {"along c": 0.77, "along b": 1.6, "normal to the bc plane": 2.2}, "hole_density_of_states_mass_mₑ": 2.4, "effective_density_of_valence_states_at_300_K_per_cm3": 9.2e+19, "valence_top_at": "zone-boundary point k = (1, 0, −0.5)", "distance_to_the_next_valence_band_eV": 0.04}, "ground_state": {"method": "r²SCAN", "program": "dft", "energy_above_hull_meV_per_atom": 41, "magnetic_order": "none"}, "notes_on_the_results": {"notes": ["The remaining notes are on the crystal's structure and ground state.", "Learned potentials relaxed some other structures of this formula and put them higher, and DFT didn't calculate them, so one may still be lower."]}, "run_times": {"this_property": ["r²SCAN single point with band energies, 2 runs (10 atoms, 48 k-points): 7 s (bands at 31 k-points) and 11 s (bands at 69 k-points) on 4 vCPUs.", "r²SCAN single point with band energies, 4 runs (10 atoms, 48 k-points): from 5 s (bands at 320 k-points) to 9 s (bands at 285 k-points) on 16 vCPUs, summing to 25 s.", "BoltzTraP2, band interpolation and Boltzmann transport (10 atoms, 6 bands, 615 irreducible k-points): 32 s on 4 vCPUs (AMD EPYC).", "Together these used 10 vCPU-minutes."]}}